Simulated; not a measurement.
{"formula": "ZrW2O8", "space_group": "P2_13", "property": "the elastic constants, and the bulk, shear and Young's moduli", "method": {"name": "small strains, starting from the crystal as relaxed in PBE+D3", "program": "our DFT code", "run_in": "PBE+D3", "as_run": ["Our DFT code strained the relaxed crystal, in PBE+D3."], "in_general": "The cell is strained slightly along each independent direction, its atoms are relaxed, and the elastic constants are read from the stresses, in the ground state's own method and magnetic order. The moduli are Hill's means for a dense polycrystal at 0 K. They say how a perfect crystal gives at first, and nothing of when it yields or breaks. Our DFT code, VASP or ABINIT gives the forces and stresses, and our own scripts fit the constants to them. Outside our DFT code they also relax the atoms, and they correct VASP's stress for its cutoff."}, "notes": ["Our DFT code strained the relaxed crystal, in PBE+D3."], "caution": "Some of these results are doubtful; see the notes after them.", "values": {"bulk_modulus_in_GPa": 90, "shear_modulus_in_GPa": 30, "Young's_modulus_in_GPa": 81}, "structure": {"cell": {"a": 9.241}, "sites": [["Zr", "4a", 0.2511, 0.2511, 0.2511], ["W", "4a", 0.5904, 0.5904, 0.5904], ["W", "4a", 0.8518, 0.8518, 0.8518], ["O", "4a", 0.4827, 0.4827, 0.4827], ["O", "4a", 0.7429, 0.7429, 0.7429], ["O", "12b", 0.0386, 0.8082, 0.8185], ["O", "12b", 0.0439, 0.3023, 0.1867]], "relaxed_in": "PBE+D3", "starting_structure": "a measured one from the Crystallography Open Database"}, "notes_on_the_results": {"notes": ["Elastic constants in GPa (atoms relaxed under strains of about 1%): C₁₁ = 140, C₁₂ = 65.0, C₄₄ = 25.8.", "A polycrystal, by Hill's mean: bulk modulus 90.0 GPa, shear modulus 30.0 GPa, Young's modulus 80.9 GPa, Poisson's ratio 0.35."], "on_the_method": {"caveats": ["D3's coefficients change steeply with this crystal's size, which may have given it a false cell, energy, modulus or magnetic order."]}}, "run_times": {"this_calculation": ["Our DFT code, PBE+D3 relaxation in a fixed cell for the elastic constants, 3 runs (44 atoms, 32 k-points): from 20 s (4 steps) to 75 s (6 steps) on 16 vCPUs, summing to 2.6 min."]}}